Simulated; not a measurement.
{"conductor": "Cu (fcc)", "boundary": "Σ13 (320)[001] symmetric tilt boundary", "disorientation_deg": 22.6, "guest": "S", "series": ["The resistance that guests add to the Σ13 (320)[001] symmetric tilt boundary of Cu (fcc)", "The resistance that S adds to conductors' grain boundaries"], "method": "Landauer transmission at zero bias between two semi-infinite perfect crystals, from plane-wave PAW DFT in our DFT code, in r²SCAN, PBEsol and LAK (the meta-GGA of Lebeda, Aschebrock and Kümmel), all on one structure. The junction's potential comes from a slab of 98 atoms, with about 15 Å or more of each crystal, k-points that span 38 Å or more, a Gaussian smearing of 0.1 eV and no search for lower electronic states. Each crystal's potential comes from a bulk run of its own. The plane waves fade out smoothly around 450 eV in r²SCAN, 360 eV in PBEsol and 570 eV in LAK. The conductance per area, G, is averaged over the electrons' energies at 300 K, with the atoms at rest, and is summed over 549 inequivalent k-points in r²SCAN, which the program refined. With G₁ and G₂ the perfect crystals' ballistic conductances, the specific resistance is 1/G − (1/G₁ + 1/G₂)/2, a formula that takes the arriving electrons' directions to be randomised. 1 fΩ m² is 10⁻¹⁵ Ω m². Those sizes and methods are of the cell with 4.34 guests per nm². The clean boundary has the same cutoffs, in its own repeat.", "structure_found_by": "The clean boundary is flat, ordered and at 0 K. 3,648 trials on interatomic potentials, ranked by the learned potential PET-MAD, proposed its forms. r²SCAN relaxed the best in a periodic bicrystal, whose boundaries are about 13 Å apart, and this is the lowest that ended soundly, or the simplest that ties with it. It was then set between two perfect crystals at r²SCAN's lattice, which were held at the offset of that bicrystal's grains, and r²SCAN relaxed the 19 Å between them again, in a slab with about 7 Å or more of each. At 1.45 guests per nm², a learned potential proposed the guest's sites, r²SCAN relaxed 7 of them, and the lowest sound one was taken. Each denser cell starts from that site in a smaller repeat, with no new search, so it needn't be the lowest form at its coverage, and whether it would form wasn't calculated. Every cell was relaxed as a bicrystal with guests at one of its two boundaries, whose grains could part and slide, and then between perfect crystals as the clean one was. The guests are an ordered array, and not a random one. The dilute guest had no moment over 0.1 μB, so no cell has spin.", "tests": "On 15 ordered grain boundaries in 11 conductors, 25 Å of each crystal in the slab changed the resistance by at most 0.5%. Relaxing a region about 10 Å thicker around each of those boundaries changed its resistance by at most 2%. As a second code, SIESTA with TBtrans repeated 200 of our smaller ordered boundaries in PBEsol, on the same structures and by the same formula. Of those, 95 had a guest, and 183 were drawn at random. It gave no result on 2 more. Our DFT code's whole resistance differed from SIESTA's by a median 1.3%, and by at most 20%. In seven null tests, in which the guest was the host's own atom in a shaken supercell, the resistance came within 1.5% of the clean boundary's, and our margin for a real change is twice that. Without the refined run, what the guests add in the main method moved by a median 0.2% of the clean boundary's resistance, and by at most 3%, in 51 cells of 19 cases. A null test at copper's coherent twin was then 3.6% off, so without that run the margin is 7% at a boundary that reflects under a tenth.", "lab_check": "We found no usable measurement of what a known amount of an impurity adds to a boundary's resistance. On elemental metals' clean boundaries this method missed its lab check, as in earlier studies, since real polycrystals resisted up to several times as much.", "the_dilute_site": {"about": "In r²SCAN, PBEsol and RPBE, on r²SCAN's structures, scaled to each method's lattice, at a fixed length and at 0 K. A negative energy favours the boundary over the guest's lowest site in the bulk. In 20 tests, twice the area moved such an energy by about 0.04 eV on average (3 to 6% of the mean size), and by 0.2 eV at most. The lab check above isn't of these energies.", "sort": "in place of Cu", "distance_from_the_boundary's_plane_A": 1.2, "segregation_energy_eV": {"r²SCAN": -0.88, "PBEsol": -0.84, "RPBE": -0.74}}, "by_coverage": [{"guests_per_nm2": 1.45, "guests'_spacing_along_their_rows_and_between_those_A": [8.4, 8.2], "doubts": ["Some of these results are doubtful; see the notes after them."], "results": {"r²SCAN": {"specific_resistance_fOhm_m2": 0.331, "conductance_per_fOhm_m2": 0.8405, "perfect_crystal's_ballistic_conductance_per_fOhm_m2": 1.16, "percent_of_channels_reflected": 27.8, "program's_estimate_of_the_k_sum's_error_in_the_conductance_percent": 0.6}, "PBEsol": {"specific_resistance_fOhm_m2": 0.325, "conductance_per_fOhm_m2": 0.8461, "perfect_crystal's_ballistic_conductance_per_fOhm_m2": 1.17, "percent_of_channels_reflected": 27.5, "program's_estimate_of_the_k_sum's_error_in_the_conductance_percent": 0.6}, "LAK": {"specific_resistance_fOhm_m2": 0.339, "conductance_per_fOhm_m2": 0.8331, "perfect_crystal's_ballistic_conductance_per_fOhm_m2": 1.16, "percent_of_channels_reflected": 28.3, "program's_estimate_of_the_k_sum's_error_in_the_conductance_percent": 0.5}}, "clean_boundary's_specific_resistance_fOhm_m2": {"r²SCAN": 0.117, "PBEsol": 0.116, "LAK": 0.12}, "added_resistance_fOhm_m2": {"r²SCAN": 0.214, "PBEsol": 0.209, "LAK": 0.219}, "added_as_percent_of_the_clean": {"r²SCAN": 182, "PBEsol": 180, "LAK": 182}, "agreement": "All 3 methods with a value have it raise the resistance, by 180% to 182%.", "in_r²SCAN": {"guest's_neighbours_within_1.25_times_its_shortest_bonds_A": {"Cu": [2.23, 2.34, 2.39, 2.39, 2.42, 2.42, 2.46, 2.51, 2.51]}, "widening_over_the_clean_boundary_A": 0.01, "grains'_slide_from_the_start_A": 0.07, "largest_change_in_a_distance_under_3.5_A_from_the_start_A": 0.04, "guest's_Bader_charge_e": -0.81}, "notes_on_the_results": {"doubts": ["In r²SCAN and PBEsol and LAK this cell or the clean one lacks the second, refined self-consistent run, so their difference is less sure."]}}, {"guests_per_nm2": 4.34, "guests'_spacing_along_their_rows_and_between_those_A": [3.6, 6.4], "doubts": ["Some of these results are doubtful; see the notes after them."], "results": {"r²SCAN": {"specific_resistance_fOhm_m2": 0.706, "conductance_per_fOhm_m2": 0.6396, "perfect_crystal's_ballistic_conductance_per_fOhm_m2": 1.17, "percent_of_channels_reflected": 45.1, "program's_estimate_of_the_k_sum's_error_in_the_conductance_percent": 0.7}, "PBEsol": {"specific_resistance_fOhm_m2": 0.659, "conductance_per_fOhm_m2": 0.6598, "perfect_crystal's_ballistic_conductance_per_fOhm_m2": 1.17, "percent_of_channels_reflected": 43.5, "program's_estimate_of_the_k_sum's_error_in_the_conductance_percent": 0.6}, "LAK": {"specific_resistance_fOhm_m2": 0.749, "conductance_per_fOhm_m2": 0.6214, "perfect_crystal's_ballistic_conductance_per_fOhm_m2": 1.16, "percent_of_channels_reflected": 46.5, "program's_estimate_of_the_k_sum's_error_in_the_conductance_percent": 0.7}}, "clean_boundary's_specific_resistance_fOhm_m2": {"r²SCAN": 0.117, "PBEsol": 0.116, "LAK": 0.12}, "added_resistance_fOhm_m2": {"r²SCAN": 0.589, "PBEsol": 0.543, "LAK": 0.629}, "added_as_percent_of_the_clean": {"r²SCAN": 501, "PBEsol": 469, "LAK": 523}, "agreement": "All 3 methods with a value have it raise the resistance, by 469% to 523%.", "in_r²SCAN": {"guest's_neighbours_within_1.25_times_its_shortest_bonds_A": {"Cu": [2.22, 2.36, 2.36, 2.39, 2.41, 2.51, 2.51, 2.8, 2.85, 2.85]}, "widening_over_the_clean_boundary_A": 0.05, "grains'_slide_from_the_start_A": 0.25, "largest_change_in_a_distance_under_3.5_A_from_the_start_A": 0.62, "guest's_Bader_charge_e": -0.8}, "notes_on_the_results": {"doubts": ["From its start at the searched site the grains slid by 0.2 Å, and neighbours' distances changed by up to 0.6 Å. So the boundary has changed its form, and the added resistance includes that.", "In r²SCAN and PBEsol and LAK this cell or the clean one lacks the second, refined self-consistent run, so their difference is less sure."]}}], "the_boundary": {"about": "In r²SCAN, for the clean boundary in the periodic bicrystal. A bond joins atoms within 3.05 Å. An atom is disturbed if its neighbours lie, as a root mean square, over a tenth of the shortest bond from their places in either grain.", "lattice_constants_A": [3.576, 3.576, 3.576], "energy_J_m2": 0.842, "excess_volume_A3_per_A2": 0.23, "repeat's_area_A2": 23.0, "the_boundary's_plane_is": "a mirror", "disturbed_atoms_per_nm2": 34.7, "net_bonds_missing_per_nm2": 13.0, "shortest_distances_A": {"bicrystal": {"Cu–Cu": 2.27}, "bulk": {"Cu–Cu": 2.53}}}, "structure_at_4.34_guests_per_nm2": {"guest's_place_among_the_atoms_between_counted_from_0": 17, "repeat_in_the_plane_A": [[3.5757, 0.0, 0.0], [1.7878, 6.4461, 0.0]], "lower_crystal": {"fills_the_heights_below_A": 3.11, "vectors_A": [[-3.5757, 0.0, 0.0], [-1.7878, -6.4461, 0.0], [0.0, 2.4793, 0.4959]], "atoms_A": [["Cu", 0.0, -0.015, 6.333]]}, "atoms_between_A": [["Cu", 1.788, 4.45, 3.354], ["Cu", 3.576, 0.48, 3.855], ["Cu", 3.576, 2.963, 4.344], ["Cu", 3.576, 5.441, 4.85], ["Cu", 1.788, 1.473, 5.339], ["Cu", 1.788, 3.954, 5.832], ["Cu", 1.788, 6.425, 6.342], ["Cu", 3.576, 2.465, 6.813], ["Cu", 3.576, 4.937, 7.34], ["Cu", 1.788, 0.96, 7.822], ["Cu", 1.788, 3.469, 8.32], ["Cu", 1.788, 5.917, 8.846], ["Cu", 3.576, 1.995, 9.236], ["Cu", 3.576, 4.486, 9.873], ["Cu", 1.788, 0.467, 10.329], ["Cu", 1.788, 3.004, 10.817], ["Cu", 1.788, 5.331, 11.426], ["S", 3.576, 1.683, 11.61], ["Cu", 3.576, 6.247, 12.795], ["Cu", 3.576, 3.774, 12.809], ["Cu", 3.576, 1.254, 13.792], ["Cu", 1.788, 5.154, 14.079], ["Cu", 1.788, 2.742, 14.59], ["Cu", 1.788, 0.234, 15.2], ["Cu", 3.576, 4.178, 15.539], ["Cu", 3.576, 1.732, 16.159], ["Cu", 1.788, 5.664, 16.609], ["Cu", 1.788, 3.206, 17.101], ["Cu", 1.788, 0.723, 17.642], ["Cu", 3.576, 4.685, 18.074], ["Cu", 3.576, 2.216, 18.611], ["Cu", 1.788, 6.175, 19.102], ["Cu", 1.789, 3.7, 19.591], ["Cu", 1.789, 1.22, 20.105], ["Cu", 3.576, 5.183, 20.576], ["Cu", 3.576, 2.708, 21.084], ["Cu", 3.576, 0.223, 21.582], ["Cu", 1.789, 4.193, 22.076]], "upper_crystal": {"fills_the_heights_above_A": 22.324, "vectors_A": [[3.5757, 0.0, 0.0], [1.7878, 6.4461, 0.0], [0.0, -2.4793, 0.4959]], "atoms_A": [["Cu", 0.001, -0.27, 19.101]]}}, "run_times": ["r²SCAN relaxation between two leads, in our DFT code (66 atoms): 12 s on one H200.", "r²SCAN relaxation of a bicrystal and its third vector, in our DFT code, 2 runs (150 atoms): 89 to 308 s each on 32 vCPUs (AMD EPYC 9755).", "r²SCAN relaxation between two leads, in our DFT code, 2 runs (66 to 198 atoms): 155 to 1,058 s each on 32 vCPUs (AMD EPYC 9755).", "r²SCAN transmission in our DFT code, 3 runs (98 to 294 atoms): 50 to 256 s each on one H100.", "PBEsol transmission in our DFT code, 3 runs (98 to 294 atoms): 50 to 235 s each on one H100.", "LAK transmission in our DFT code, 2 runs (98 to 294 atoms): 80 to 384 s each on one H100.", "LAK transmission in our DFT code (98 atoms): 562 s on 32 vCPUs (AMD EPYC).", "r²SCAN relaxation of a bicrystal and its third vector, in our DFT code, 2 runs (50 atoms): 28 to 119 s each on 16 vCPUs (Intel Xeon, Intel Xeon 6975P-C)."]}